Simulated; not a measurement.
{"formula": "Pr2Te4O11", "space_group": "C2/c", "property": "relaxed structure and ground state", "method": {"name": "AM05", "program": "VASP 6.6.1", "in_general": "The crystal is relaxed with density functional theory in VASP, a plane-wave PAW code, using AM05, a GGA functional, with spin. DFT starts from a learned potential's guess (PET-MAD or PET-OMat) where that lies near the starting structure, and from the starting structure too where the guess goes far. A few collinear magnetic orders are tried wherever a moment survives, and the relaxation keeps the starting symmetry unless such an order lowers it. All this is at 0 K, for perfectly ordered crystals, without zero-point energy, spin–orbit coupling, a Hubbard U or long-range dispersion forces. VASP gives the energies, forces and stresses, and our own optimiser moves the atoms and the cell, with the stress corrected for the finite cutoff.", "caveats": ["Holding 4f in the core can leave false steps in formation energy against La and Lu, which keep it in the valence. We haven't measured them in AM05. A frozen 4f shell overstates the lanthanides' contraction. In our r²SCAN tests against measured cells, insulators' volumes were typically 2% too large with Pr or Nd and 1 to 2% too small with Dy to Tm, against 0.5% too large with Y, La or Lu.", "Pr's filled 4f level can really lie above the anions' bands, and narrow the gap greatly. Pr₂O₃'s measured optical gap is 3.9 eV (quoted by Boust et al., arXiv:2110.00400), while in our test HSE06 gave 5.3 with that shell frozen.", "Our PAW files hold the 4f electrons of Pr in the core, as those of a trivalent ion, so its 4f moments and levels are left out unless a method treats that shell by name."]}, "notes": ["Pr is calculated as trivalent, with its 4f electrons held in the core, so their moment and levels are left out."], "structure": {"cell": {"a": 12.661, "b": 5.268, "c": 16.528, "beta": 104.67}, "sites": [["Pr", "8f", 0.1176, 0.2474, 0.0379], ["Te", "8f", 0.1192, 0.2218, 0.7], ["Te", "8f", 0.1322, 0.2166, 0.3734], ["O", "4e", 0, 0.6493, 0.25], ["O", "8f", 0.0236, 0.0878, 0.6009], ["O", "8f", 0.0723, 0.3805, 0.453], ["O", "8f", 0.1477, 0.4511, 0.1706], ["O", "8f", 0.2082, 0.04, 0.9444], ["O", "8f", 0.254, 0.4299, 0.3728]], "relaxed_in": "AM05", "starting_structure": "a measured one from the Crystallography Open Database", "before_relaxation": {"space_group": "C2/c", "cell": {"a": 12.688, "b": 5.236, "c": 16.292, "beta": 106.05}, "sites": [["Pr", "8f", 0.1189, 0.2442, 0.0376], ["Te", "8f", 0.1198, 0.2296, 0.703], ["Te", "8f", 0.1295, 0.2224, 0.3714], ["O", "4e", 0, 0.6458, 0.25], ["O", "8f", 0.0266, 0.0948, 0.6014], ["O", "8f", 0.0724, 0.3795, 0.4528], ["O", "8f", 0.1476, 0.4453, 0.1727], ["O", "8f", 0.2068, 0.0394, 0.9422], ["O", "8f", 0.2495, 0.4336, 0.3703]]}}, "values": {"volume_Å3_per_atom": 15.68, "density_g_per_cm3": 6.03, "band_gap_eV": 3.33, "least_direct_gap_eV": 3.49, "magnetic_order_without_4f_moments": "none"}, "measured": ["Measured at an unlisted temperature: a = 12.688 Å, b = 5.236 Å, c = 16.292 Å and β = 106.05° (Ijjaali et al., Journal of Alloys and Compounds 354, 115, 2003; COD 1531569). The relaxed volume is 2.5% larger. In the measured cell, the relaxed fractional coordinates put every atom within 0.07 Å of its measured place."], "notes_on_the_results": {"notes": ["Relaxed Pr₂Te₄O₁₁: space group C2/c, 34 atoms in the primitive cell, 15.68 Å³ per atom, 6.03 g/cm³", "Neighbours: Pr has 8 O at 2.38 to 2.66 Å [1 more O at 3.58 Å]. Te1 has 4 O (3 at 1.85 to 2.01 and 1 at 2.38 Å). Te2 has 3 O (2 at 1.89 and 1 at 1.91 Å) [TeO₃ trigonal pyramid]. O1 has 2 Te at 2.01 Å (141° apart). O2, O3 and O5 have 1 Te at 1.89 to 1.91 Å and 2 Pr at 2.39 to 2.66 Å. O4 has 1 Te at 1.85 Å and 1 Pr at 2.38 Å. O6 has 2 Te at 1.91 and 2.38 Å and 1 Pr at 2.53 Å. The shortest Pr–Pr distance is 3.86 Å.", "Elemental O couldn't be calculated in AM05, so there is no formation energy.", "Holding 4f in the core can leave false steps in formation energy against La and Lu, which keep it in the valence. We haven't measured them in AM05. A frozen 4f shell overstates the lanthanides' contraction. In our r²SCAN tests against measured cells, insulators' volumes were typically 2% too large with Pr or Nd and 1 to 2% too small with Dy to Tm, against 0.5% too large with Y, La or Lu. Pr's filled 4f level can really lie above the anions' bands, and narrow the gap greatly. Pr₂O₃'s measured optical gap is 3.9 eV (quoted by Boust et al., arXiv:2110.00400), while in our test HSE06 gave 5.3 with that shell frozen.", "Magnetism: no moments survive from a start with parallel spins. Pr's 4f moment is left out, since its 4f electrons are held in the core.", "Band gap (AM05): 3.33 eV, indirect, from Γ to a point near k = (0, 0.58, 0). The least direct gap is 3.49 eV, at a point near k = (1, 0.33, 0). Here k is in the reciprocal axes of the conventional cell."]}, "run_times": {"this_calculation": ["The learned potential PET-OMat, first guess at the structure, which DFT may not use (34 atoms): 18 s on 4 vCPUs (AMD EPYC).", "VASP, AM05 single point, 2 runs (34 atoms): 2.2 min (12 k-points, spin-polarised, light settings) and 2.4 min (48 k-points) on 32 vCPUs (AMD EPYC).", "The learned potential PET-OMat, finite-difference Hessian to precondition DFT's relaxation (34 atoms): 21 s on 4 vCPUs (AMD EPYC).", "VASP, AM05 relaxation (34 atoms, 12 k-points, 3 steps): 3.0 min on 32 vCPUs (AMD EPYC).", "VASP, AM05 single point with band energies (34 atoms, 25 k-points, bands at 62 k-points): 8.1 min on 32 vCPUs (AMD EPYC).", "Together these used 8.4 vCPU-hours."]}}